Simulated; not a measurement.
{"formula": "Ag2AuV3S6", "space_group": "P-62m", "property": "magnetic ordering temperature, exchange couplings and magnons", "method": {"name": "r²SCAN linear response, with a classical Monte Carlo", "program": "The DFT code and UppASD 6.0.2"}, "notes": ["The spins are turned slightly, with all the electrons free to relax, and the energy is mapped on E = −Σ J e·e over pairs of unit vectors, so a positive J favours parallel spins.", "The model leaves out anisotropy, which can hold a collinear order against a small gain.", "The Curie–Weiss temperature is much rougher than an ordering temperature, and can have the wrong sign where couplings compete.", "A coupling's neighbours are the number of such pairs that an atom of its first site has, on average.", "The values leave out spin–orbit coupling."], "caution": "Some of these results are doubtful; see the notes after them.", "values": {"neel_temperature_K": null, "mean_field_temperature_K": null, "curie_weiss_temperature_K": -1210, "model_keeps_the_order": false, "magnon_bandwidth_meV": null, "mean_spins_with_what_they_induce_μB": {"V": 0.52}, "chief_couplings": [{"pair": "V–V", "distance_Å": 3.24, "neighbours": 6, "spins": "67% opposed", "J_meV": -37.0}, {"pair": "V–V", "distance_Å": 5.61, "neighbours": 6, "spins": "67% opposed", "J_meV": -10.6}, {"pair": "V–V", "distance_Å": 6.48, "neighbours": 6, "spins": "parallel", "J_meV": {"from": -2.5, "to": -1.5}}, {"pair": "V–V", "distance_Å": 7.61, "neighbours": 2, "spins": "parallel", "J_meV": -4.8}, {"pair": "V–V", "distance_Å": 8.57, "neighbours": 12, "spins": "67% opposed", "J_meV": {"from": -1.2, "to": -0.9}}]}, "structure": {"cell": {"a": 5.611, "c": 7.613}, "sites": [["Ag", "2c", "1/3", "2/3", 0], ["Au", "1a", 0, 0, 0], ["V", "3g", 0.3328, 0, 0.5], ["S", "2e", 0, 0, 0.3101], ["S", "4h", "1/3", "2/3", 0.3131]], "relaxed_in": "r²SCAN", "starting_structure": "a calculated one, made by putting other elements into a structure from the Materials Project or the Crystallography Open Database and relaxing it with the learned potential PET-OMat"}, "ground_state": {"method": "r²SCAN", "program": "dft", "energy_above_hull_meV_per_atom": 1, "magnetic_order": "antiferromagnetic"}, "notes_on_the_results": {"notes": ["The state that began with all its spins parallel has lost its moments, and lies 14 meV per spin above this order in r²SCAN, which is far less than parallel spins do in the model. So its spins don't follow the model, and none of these values can be relied on.", "In this calculation it is a metal.", "All of one atom's couplings add up to: V +68.2 meV. In such a sum each counts as positive where it favours this order. The model fades them out between 7 and 14 Å, and each sum is of the faded ones, though the chief couplings are given whole. Pairs that the crystal's symmetry relates have different couplings in this order, which no Heisenberg model on a rigid lattice would give. One cause may be that the order strains the cell, so that the pairs' lengths differ from those listed by up to 0.03 Å. The couplings are therefore averaged, and then add up to: V +76.7 meV. In the model, parallel spins lie 195 meV per spin above this order, with the structure held.", "Cooled in UppASD, the model ends in a spiral or canted state, 11 meV per spin below this order. That gain is 23.0% of the cooled state's energy. In that state the V–V pairs at 3.24 Å that are opposed in this order have a mean cosine of −0.34, and the V–V pairs at 3.24 Å that are parallel in this order have a mean cosine of −0.33. That is for the averaged couplings. With those that were calculated, a small turn lowers this order's energy markedly, so a canted state or another order may lie lower.", "In a classical Monte Carlo (UppASD) the cooled state orders at 175 K, against 385 K in mean field. Since that state isn't the collinear order that was calculated, neither of its temperatures is given as a value. Couplings from small turns may not hold so far from the calculated order, so they suggest only that turning some spins would lower it. Moments this small change their size as they turn, which the model leaves out, so the temperatures may be wrong by a factor of two or more.", "The response is on a k-mesh of 90 points, with a smearing of 0.05 eV. The DFT code warned that this smearing is too wide for a gap on that mesh, so the couplings may be far from those at 0 K. The DFT code warned that this mesh is coarse for partly filled bands, so the couplings may be far off.", "The remaining notes are on the crystal's structure and ground state.", "DFT often gives a metal weak moments that the real one lacks, so this one's may not be real.", "In its magnetic order, a distortion strains the crystal by up to 0.4% and shifts atoms by up to 0.02 Å, which is averaged out in the structure that is given.", "The ground state's bands, in r²SCAN, touch or overlap only slightly, and that functional can close a real gap."]}, "run_times": {"this_property": ["r²SCAN single point (24 atoms, 54 k-points, spin-polarised, light settings): 15 s on 16 vCPUs (AMD EPYC).", "r²SCAN single point with exchange couplings (24 atoms, 90 k-points, spin-polarised): 17 min on 16 vCPUs (Intel Xeon).", "UppASD, classical Heisenberg Monte Carlo temperature scan with the model's ground state (6 spins and 510 couplings per cell, supercells of some thousands of spins): 2.3 min on 2 vCPUs (Intel Xeon).", "Together these used 4.6 vCPU-hours."]}}